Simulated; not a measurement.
{"formula": "InTi5S8", "space_group": "C2/m", "property": "electric field gradients and quadrupole couplings", "method": {"name": "r²SCAN", "program": "dft", "known_error": "In our tests on 74 crystals, none a known magnet or with a U, 83 quadrupole couplings lay typically 10% from the measured ones, but small ones can be far off, and in four salts with nearly degenerate d orbitals Fe's Mössbauer splittings were mostly 1.6 to 3 times too large."}, "notes": ["The gradients are for atoms at rest. Vzz is the tensor's principal value of largest size. A coupling is the size of eQVzz/h, for the isotope's tabulated quadrupole moment Q (Stone, IAEA, INDC(NDS)-0833, 2021). A site's number counts its element's sites in the structure's order.", "Spin–orbit coupling is left out, which can move the gradients at and beside In. In our tests it moved some heavy elements' by next to nothing, and Bi's in Bi₂Se₃ by over half.", "The gradients are those of the magnetic state, whose order, uneven filling of the orbitals or slight distortion can give a site a gradient or an asymmetry that the structure's symmetry forbids. Where it makes a site's atoms differ, the largest is given. An NQR line leaves out the hyperfine field of that order, which would split it.", "The remaining notes are on the crystal's structure and ground state.", "Without a U, r²SCAN can turn an insulating sulfide or selenide with moments into a metal, as r²SCAN did GaV₄S₈ in our tests, though most such metals had no gap in HSE06 either.", "r²SCAN can give a metal moments that are too large, or that the real one lacks, and can choose the wrong order."], "caution": "Some of these results are doubtful; see the notes after them.", "structure": {"cell": {"a": 17.775, "b": 3.433, "c": 8.907, "beta": 104.56}, "sites": [["In", "2a", 0, 0, 0], ["Ti", "2d", 0, 0.5, 0.5], ["Ti", "4i", 0.1627, 0, 0.4909], ["Ti", "4i", 0.2071, 0, 0.8507], ["S", "4i", 0.076, 0, 0.6636], ["S", "4i", 0.2585, 0, 0.3322], ["S", "4i", 0.3382, 0, 0.0037], ["S", "4i", 0.4125, 0, 0.6729]], "relaxed_in": "r²SCAN", "starting_structure": "a calculated one from the Materials Project"}, "values": {"sites": {"In": {"Vzz_1e21_V_per_m2": -2.95, "asymmetry": 0.74, "Vzz_axis": "along b (towards a neighbouring In)", "isotope": "115In", "quadrupole_coupling_size_MHz": 55.1, "highest_NQR_line_MHz": 8.77}, "Ti1": {"Vzz_1e21_V_per_m2": -2.56, "asymmetry": 0.27, "isotope": "49Ti", "quadrupole_coupling_size_MHz": 15.3, "highest_NQR_line_MHz": 3.25}, "Ti2": {"Vzz_1e21_V_per_m2": -3.11, "asymmetry": 0.01, "isotope": "49Ti", "quadrupole_coupling_size_MHz": 18.6, "highest_NQR_line_MHz": 3.98}, "Ti3": {"Vzz_1e21_V_per_m2": -1.61, "asymmetry": 0.89, "isotope": "49Ti", "quadrupole_coupling_size_MHz": 9.61, "highest_NQR_line_MHz": 1.89}, "S1": {"Vzz_1e21_V_per_m2": 1.27, "asymmetry": 0.65, "isotope": "33S", "quadrupole_coupling_size_MHz": 2.13, "highest_NQR_line_MHz": 1.14}, "S2": {"Vzz_1e21_V_per_m2": -2.56, "asymmetry": 0.19, "isotope": "33S", "quadrupole_coupling_size_MHz": 4.29, "highest_NQR_line_MHz": 2.16}, "S3": {"Vzz_1e21_V_per_m2": -0.68, "asymmetry": 0.88, "isotope": "33S", "quadrupole_coupling_size_MHz": 1.14, "highest_NQR_line_MHz": 0.641}, "S4": {"Vzz_1e21_V_per_m2": 0.24, "asymmetry": 0.06, "isotope": "33S", "quadrupole_coupling_size_MHz": 0.408, "highest_NQR_line_MHz": 0.204}}}, "ground_state": {"method": "r²SCAN", "program": "dft", "energy_above_hull_meV_per_atom": 21, "magnetic_order": "antiferromagnetic"}, "notes_on_the_results": {"notes": ["By Löwdin's projections, In's p orbital along the axis of Vzz holds 0.37 electrons, and the two across it 0.28 each on average. These counts move charge from anions to cations, so they compare only between sites with like neighbours, and to about 0.03 electron. In our tests an imbalance of under 0.2 electron followed the gradient poorly.", "At Ti1, Ti2, Ti3, S1, S2, S3 and S4, a coarser mesh of k-points may change the gradient by up to a quarter, or by 0.04 × 10²¹ V/m² where it is small.", "Where the asymmetry is near 1, Vzz's sign and axis say little."]}, "run_times": {"this_property": ["r²SCAN single point with electric field gradients, 2 runs (28 atoms, spin-polarised): 2.4 min (96 k-points) and 3.8 min (225 k-points) on 16 vCPUs (AMD EPYC).", "r²SCAN single point (28 atoms, 225 k-points, spin-polarised): 4.0 min on 16 vCPUs (AMD EPYC).", "Together these used 2.7 vCPU-hours."]}}